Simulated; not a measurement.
{"formula": "Cs2CaU2O7", "space_group": "I4/mmm", "property": "magnetic ground state among collinear orders", "method": {"name": "r²SCAN+U (U = 1 eV on uranium)", "program": "dft", "known_error": "On oxides and halides of Ce and uranium we have tested it on only two measured magnets, which are too few to give its error."}, "notes": ["The moments are spins alone, and a site's is that within a sphere whose radius is about 0.4 of its atom's shortest bond.", "A label such as O2 counts that element's sites, in the structure's order.", "The values with spin–orbit coupling rest on a further run, with no atom moved and the spins started along c. All the others leave it out. A small change in an actinide's spin doesn't show that the coupling matters little.", "The moments on uranium are the spins alone, without the orbital moment, which opposes the spin and is usually as large or larger. The real moments on uranium, and their order, may be quite different, or they may vanish.", "In our tests on UO₂, CeO₂ and CeF₃, the gap in r²SCAN+U was about 1 to 3 eV too narrow (against the measured gaps in Chen and Kaltsoyannis, J. Phys. Chem. C 126, 11426, 2022; Lukens et al., Chemical Science, 2023; and Itoh et al., Journal of Luminescence, 2009).", "With spin–orbit coupling a gap in r²SCAN+U is usually too narrow, so it needn't be nearer the real one than the gap without."], "caution": "Some of these results are doubtful; see the notes after them.", "structure": {"cell": {"a": 4.35, "c": 23.603}, "sites": [["Cs", "4e", 0, 0, 0.193], ["Ca", "2a", 0, 0, 0], ["U", "4e", 0, 0, 0.4109], ["O", "2b", 0, 0, 0.5], ["O", "4e", 0, 0, 0.326], ["O", "8g", 0, 0.5, 0.0757]], "relaxed_in": "r²SCAN+U (U = 1 eV on uranium)", "starting_structure": "a calculated one from the Alexandria database"}, "values": {"magnetic_order": "antiferromagnetic", "kind_of_order_is_decided_in_this_method": true, "net_moment_μB_per_formula_unit": 0.0, "site_moments_μB": {"U": [0.85, -0.85], "O2": [0.04, -0.04]}, "with_spin_orbit": {"sizes_of_spin_moments_μB": {"U": 0.8}}, "without_it_on_the_same_k_points": {"sizes_of_spin_moments_μB": {"U": 0.85}}, "list_of_orders": [{"order": "the ground state's order (spins opposed in all of the U–U pairs at 4.21 Å, all at 4.35 Å and half at 8.20 Å)", "energy_meV_per_magnetic_atom": -7.9}, {"order": "spins opposed in all of the U–U pairs at 4.21 Å, half at 4.35 Å and half at 8.20 Å", "energy_meV_per_magnetic_atom": -6.2}, {"order": "spins opposed in all of the U–U pairs at 4.21 Å, none at 4.35 Å and none at 8.20 Å", "energy_meV_per_magnetic_atom": -4.6}, {"order": "spins opposed in all of the U–U pairs at 4.21 Å, none at 4.35 Å and all at 8.20 Å", "energy_meV_per_magnetic_atom": -4.5}, {"order": "parallel spins", "energy_meV_per_magnetic_atom": 0}]}, "ground_state": {"method": "r²SCAN+U", "program": "dft", "energy_above_hull_meV_per_atom": 44}, "notes_on_the_results": {"notes": ["By their coarse meshes of k-points, the list's energies can be several meV off.", "Spins are opposed in all of the U–U pairs at 4.21 Å and in all at 4.35 Å. The pairs that O bridges at over 140° are U–O–U at 4.21 Å (180°) and 4.35 Å (163°), all opposed.", "This is the lowest state found from nine collinear starts. The list's distances and energies, per U, are from rougher runs with fewer k-points, on the structure relaxed from parallel spins. With the full k-points, and relaxed only where that promised a gain, this state lies 8.0 meV per U below parallel spins. Relaxing this order promised next to no gain, so its structure is the one to which the parallel start relaxed. The list leaves out further states, from −3.7 up.", "The electrons with a U may settle in several states, and this is the lowest that a search found in this cell."]}}